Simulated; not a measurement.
{"formula": "Ba6SnNb4O18", "space_group": "R-3m", "property": "doping limits", "method": {"name": "r²SCAN supercells of the charged native defects, at one k-point, relaxed in VASP, given their energies by single points in our DFT code, corrected for their size, and set against HSE06's band edges", "program": "VASP 6.6.1 for the supercells' structures, with our DFT code for their energies, our DFT code for the band edges and the permittivity, and pydefect 0.10.1 for the correction", "known_error": "Where two crystals' limits differed by 0.75 eV or more, the one with the lower value had reached the higher measured carrier density in 26 of 26 p-type pairs, mostly against three oxides, and 36 of 47 n-type ones, and in wide gaps the limits can be too hopeful by 0.7 eV or more. Those tests had VASP's energies for the supercells, and not our DFT code's. The cells weren't relaxed again in our DFT code, which would usually change the energies only slightly."}, "notes": ["The limits are from vacancies of Ba, Sn, Nb and O; interstitial Ba, Sn, Nb and O; the antisites O on Ba, O on Nb, O on Sn, Ba on O, Nb on O, Nb on Ba, Nb on Sn, Sn on O, Sn on Ba, Ba on Sn and Sn on Nb. Net charges are in brackets, with any spin. With its electrons paired, each is taken at its usual charges, or, if it has none, at growing charges of both signs, up to one that is too great for it, and beyond 4 only as far as its ions' full charges lead. Unpaired electrons are tried where one of those states has a level for them. A listed state needn't be the defect's stable one anywhere in the gap, and at a high charge may include carriers that the host traps beside it. The supercell has 87 atoms, and its images lie 10.1 Å apart. There, at one mean-value k-point, away from Γ, VASP relaxed 198 defect structures with PBEsol, and then, with r²SCAN, each defect's best at each charge that it held. A relaxation stops, often at its first step in the second functional, once it is predicted to gain under 4 meV more in the first or 8 meV in the second, and that gain is counted. One that runs out of steps may have up to 50 meV left. The size correction (after Kumagai and Oba) uses a static permittivity of 20 to 37 by axis.", "A limit is the Fermi level at which the first of these native defects costs nothing, and says nothing of whether a dopant dissolves or is shallow.", "The remaining notes are on the crystal's structure and ground state.", "In a wide-gap oxide of Ti, V, Nb, Ta, Mo or W, the gap in r²SCAN is typically 0 to 15% below the measured edge of absorption, by our tests."], "structure": {"cell": {"a": 5.816, "c": 42.607}, "sites": [["Ba", "6c", 0, 0, 0.086], ["Ba", "6c", 0, 0, 0.1864], ["Ba", "6c", 0, 0, 0.3614], ["Sn", "3a", 0, 0, 0], ["Nb", "6c", 0, 0, 0.2762], ["Nb", "6c", 0, 0, 0.4492], ["O", "18h", 0.1635, 0.8365, 0.6944], ["O", "18h", 0.1636, 0.8364, 0.2521], ["O", "18h", 0.1634, 0.8366, 0.5313]], "relaxed_in": "r²SCAN", "starting_structure": "a calculated one from the Materials Cloud three-dimensional crystals database, as copied in the data set Massive Atomic Diversity"}, "values": {"host_band_gap_eV": 4.76, "p_type_limit_above_valence_band_eV": null, "n_type_limit_below_conduction_band_eV": 1.2, "growth_for_these_limits": "the best for each doping"}, "ground_state": {"method": "r²SCAN", "program": "our DFT code", "energy_above_hull_meV_per_atom": 0, "magnetic_order": "none"}, "notes_on_the_results": {"notes": ["Aligned by the mean electrostatic potential, HSE06's valence-band top lies 0.74 eV below r²SCAN's, and its conduction-band bottom 0.31 eV above r²SCAN's, whose gap is 3.72 eV with the supercell's settings. These values leave out spin–orbit coupling, which narrows the ground state's gap by 0.02 eV. HSE06 can make a gap this wide too narrow, and both limits too hopeful. In our tests the limits were up to 0.7 eV too hopeful in main-group oxides and nitrides, and the gaps fell shortest in salts, while those of titanates and a tantalate were about right. The chemical potentials are bounded by the crystal's competing phases, calculated in our DFT code with r²SCAN at 0 K, and by O₂ at 1000 K and 1 bar, with free energies from CODATA and the NIST-JANAF tables. Any lower form of its own formula is ignored.", "The formation energies and limits are from single points in our DFT code with r²SCAN, at the same k-point, on the structures that VASP relaxed in that functional. The elements' energies are our DFT code's too, as the chemical potentials are. The structures, the spins and the orbitals that decide which states count are VASP's. So are r²SCAN's own gap and band edges above.", "p-type limit: not settled, since a calculation gave no energy for Nb on Ba (3+), which might pin first. The structures that did settle put it at 2.00 eV or more, counted from the valence-band top into the gap. With the Fermi level at that value, Nb on Sn (+) costs nothing. This is with chemical potentials, counted from the elements at 0 K, of −4.89 eV for Ba, −4.12 eV for Sn, −9.05 eV for Nb and −1.10 eV for O, in equilibrium with O₂ gas at 1000 K and 1 bar, solid BaSnO₃ from the Materials Project and solid Ba₄Sn₃O₁₀ (structure by analogy). The limit depends on how stable solid Ba₄Sn₃O₁₀ really is, for which only a predicted structure was used.", "In that growth, with the Fermi level at the valence-band top, the formation energies, in the order in which the donors would pin it, are −2.00 eV for Nb on Sn (+), −2.97 eV for the O vacancy (2+), an uncertain amount for Nb on O (7+), an uncertain amount for Sn on O (6+), −4.53 eV for interstitial Nb (4+, spin 1/2), an uncertain amount for Nb on O (6+, spin 1/2), an uncertain amount for Sn on O (5+, spin 1/2), an uncertain amount for Sn on O (4+), −3.25 eV for Ba on O (4+), an uncertain amount for Nb on O (5+), −1.88 eV for interstitial Sn (3+, spin 1/2), −0.38 eV for Nb on O (4+, spin 1/2), −0.13 eV for Sn on Ba (2+), 0.16 eV for Ba on O (3+, spin 1/2), 0.19 eV for interstitial Ba (3+, spin 1/2), 0.39 eV for Sn on O (3+, spin 1/2), 0.74 eV for the O vacancy (+, spin 1/2), 2.01 eV for interstitial Sn (2+, spin 1), 3.41 eV for Nb on O (3+), 3.73 eV for O on Ba (2+), 3.98 eV for Ba on O (2+), 2.02 eV for Sn on Ba (+, spin 1/2), 5.14 eV for Sn on O (2+, spin 1), 7.36 eV for Nb on O (2+, spin 1/2), 4.01 eV for O on Ba (+, spin 1/2), 9.85 eV for Sn on O (+, spin 1/2) and 11.51 eV for Nb on O (+). The energy of interstitial Ba (2+) isn't given, since its structure may not be the lowest. The energy of interstitial Nb (5+) isn't given, since its structure may not be the lowest. The energy of interstitial Sn (4+) isn't given, since its structure may not be the lowest. Where an amount is called uncertain, the potentials at the distant atoms, on which its correction for the supercell's size is aligned, disagree among themselves. Nb on Sn (+) has 6 O at 2.02 Å, where Sn had 6 O at 2.08 Å.", "n-type limit: 1.20 eV, counted from the conduction-band bottom into the gap. With the Fermi level there, Sn on Nb (−) costs nothing. This is in the growth that favours n-type doping most, with chemical potentials, counted from the elements at 0 K, of −2.36 eV for Ba, 0.00 eV for Sn, −3.70 eV for Nb and −3.36 eV for O, in equilibrium with elemental Sn, solid Ba₅Nb₄O₁₅ from the Materials Project and solid Ba₃Sn₂O₇ from the Materials Project.", "In that growth, with the Fermi level at the conduction-band bottom, the formation energies, in the order in which the acceptors would pin it, are −1.20 eV for Sn on Nb (−), −4.59 eV for the Sn vacancy (4−), −3.61 eV for the Nb vacancy (5−), an uncertain amount for O on Sn (6−), −0.77 eV for Ba on Sn (2−), −1.59 eV for O on Sn (5−, spin 1/2), −0.19 eV for the Ba vacancy (2−), 0.02 eV for O on Sn (4−), 0.53 eV for O on Ba (5−, spin 1/2), an uncertain amount for O on Nb (6−, spin 1/2), an uncertain amount for O on Nb (7−), 0.70 eV for the Nb vacancy (4−, spin 1/2), 0.98 eV for O on Nb (5−), 0.79 eV for O on Ba (4−), 3.22 eV for O on Nb (4−, spin 1/2), 2.66 eV for O on Ba (3−, spin 1/2), 3.20 eV for O on Sn (3−, spin 1/2), 6.07 eV for O on Nb (3−), 4.65 eV for O on Ba (2−), 6.53 eV for O on Sn (2−), 6.61 eV for Sn on O (2−), 3.42 eV for interstitial O (−, spin 1/2), 8.75 eV for O on Nb (2−, spin 1/2), 7.46 eV for Sn on O (−, spin 1/2), 8.11 eV for O on Ba (−, spin 1/2), 9.30 eV for O on Sn (−, spin 1/2), 10.24 eV for O on Nb (−) and 10.54 eV for Nb on O (−). The energy of interstitial O (2−) isn't given, since its structure may not be the lowest. Where an amount is called uncertain, the potentials at the distant atoms, on which its correction for the supercell's size is aligned, disagree among themselves. Where a defect costs more at a greater charge, by these energies it never takes that charge with the Fermi level in the gap. Sn on Nb (−) has 6 O at 2.05 to 2.09 Å, where Nb had 6 O at 1.94 to 2.07 Å.", "O on Ba (4+), O on Ba (3+), O on Nb (+), O on Sn (2+) and O on Sn (+) are left out, since each doesn't hold that charge here, and takes electrons from the valence band or from distant atoms. Interstitial Sn (+), Ba on O (2−), Ba on O (−), Nb on O (3−), Nb on O (2−), Sn on O (4−), Sn on O (3−), Sn on Nb (3−) and Sn on Nb (2−) are left out, since each doesn't hold that charge here, and gives electrons to the conduction band or to distant atoms. Whether a defect holds a charge was tested only in PBEsol or r²SCAN, so a state that is left out might be held with the Fermi level between r²SCAN's band edge and HSE06's. One of the runs for each of O on Ba (4+), Nb on O (7+), O on Ba (4−), O on Nb (5−) and O on Sn (6−) gave no usable energy, so a cheaper form may have been missed. A hole or an electron in a wide orbital that is made of a band's own states is taken to move with that band's edge from r²SCAN to HSE06. The formation energies above include that change, which is 0.61 eV for Sn on O (+, spin 1/2) and 0.74 eV for the Nb vacancy (4−, spin 1/2)."]}, "run_times": {"this_property": ["Our DFT code, r²SCAN single point (29 atoms, 32 k-points): 14 s on 4 vCPUs (AMD EPYC).", "Our DFT code, HSE06 single point with band energies (29 atoms, 16 k-points, bands at 5 k-points): 3.0 min on 16 vCPUs (AMD EPYC).", "Our DFT code, r²SCAN single point with band energies (29 atoms, 50 k-points, bands at 4 k-points): 18 s on 4 vCPUs (AMD EPYC).", "Our DFT code, r²SCAN DFPT Γ-point phonons, permittivity and Born charges with their ground state (29 atoms, 32 k-points, further k-points of its own for the field's response): 1.8 min on 16 vCPUs (AMD EPYC).", "pydefect, finite-size charge corrections, 252 runs: 2 to 4 s each on 4 vCPUs, summing to 12 min.", "Our DFT code, r²SCAN single point, 60 runs (1 k-point): from 23 s (87 atoms, charged cell) to 3.0 min (88 atoms, spin-polarised, charged cell) on 4 vCPUs (Intel Xeon), summing to 74 min.", "Its runs, timed or not, include those on the perfect crystal, and any on an element, but not those behind its hull of competing phases."]}}